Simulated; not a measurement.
{"material": "amorphous Hf₇₄Zr₁₈La₈ oxynitride with 37% N", "family": "amorphous high-κ oxides", "design": {"base": "Hf", "second": "La", "second_percent": 8, "third": "Zr", "third_percent": 18, "fourth": null, "fourth_percent": 0, "nitrogen": 37}, "nominal_atomic_percent": {"Hf": 27.88, "La": 3.01, "N": 23.06, "O": 39.26, "Zr": 6.78}, "method": "One cell of this glass, which learned potentials quenched from the melt and DFT then relaxed. One cell's values scatter about the glass's. Springs kept the hot anions from pairing. So fast a quench leaves more disorder than a real glass has, and the composition may really crystallise or unmix. VASP then calculated the cells in r²SCAN+rVV10 at one k-point, without spin. A cell counts as relaxed if no force is over 0.15 eV/Å. A learned potential proposes how the ions follow a strain or a field, and directions in which it slides are pinned. That can leave one cell's modulus a fifth too high. The moduli are Voigt's averages, an upper bound. Neighbours are counted within 1.32 times the cation's usual distance to its three nearest anions, and their means are over the cations. The mean bond length averages each kind of bond's median. The formation energy is from the elements' crystals and molecules, whose runs had their own cutoff and k-meshes, with no correction. The electrons' responses are plain r²SCAN's. The spectrum is of independent electrons on a finer mesh, with the empty bands raised by HSE06's shift. Tauc's line is fitted where α is 30,000 to 200,000 per cm, and no gap is given where it ends well below the cells' lowest transitions. The index is at 633 nm, from ε∞ in a finite field, with that spectrum's dispersion.", "check_against_measurements": {"summary": "Against measurements on dense films and bulk glasses of oxides and oxynitrides, this method's mean error, and its root-mean-square error in a change, were: density 1% low and 5% (45 cases); Young's modulus 18% low and 21% (29 cases); index 1% high and 3% (34 cases); dielectric constant κ 3% low and 37% (76 cases); Tauc gap 13% low and 23% (31 cases, and 1 with no value). Over amorphous materials of all sorts, they were 1% high and 2% for 50 bond lengths, and 1% high and 13% for 53 coordination numbers. No formation energy or thermal conductivity was compared.", "properties": {"density": {"bar": "met", "least_change_taken_as_resolved": "12%"}, "Young's modulus": {"bar": "missed, with an error in a change of 21% (23% among films), against a bar of 11% and 64% for predicting no change", "least_change_taken_as_resolved": "26%"}, "refractive index": {"bar": "missed, with an error in a change of 4.1% among films, against a bar of 3.5% and 19% for predicting no change", "least_change_taken_as_resolved": "7%"}, "dielectric constant κ": {"bar": "missed, with an error in a change of 37% (45% among films), against a bar of 15% and 90% for predicting no change", "least_change_taken_as_resolved": "57%"}, "Tauc gap": {"bar": "missed, with an error in a change of 23%, against a bar of 9% and 39% for predicting no change", "least_change_taken_as_resolved": "26%"}, "mean bond length": {"bar": "missed, with an error in a change of 2.7% among films, against a bar of 2% and 22% for predicting no change", "least_change_taken_as_resolved": "4%"}, "mean coordination number": {"bar": "missed, with an error in a change of 13% (15% among films), against a bar of 10% and 69% for predicting no change", "least_change_taken_as_resolved": "17%"}}}, "atoms_in_the_cell": {"Hf": 28, "La": 3, "N": 23, "O": 40, "Zr": 7}, "density_g_per_cm3": 8.926, "youngs_modulus_gpa": 164.048, "mean_coordination": 6.237, "mean_bond_length_angstrom": 2.181, "formation_energy_ev_per_atom": -2.961, "bulk_modulus_gpa": 146.195, "shear_modulus_gpa": 62.472, "failures": [], "structure_from_the_learned_potential": {"cubic_cell_side_angstrom": 10.927, "positions_angstrom": {"Hf": [[9.967, 5.9, 2.335], [1.781, 9.912, 10.284], [9.17, 2.79, 2.947], [7.95, 10.28, 9.583], [8.313, 4.957, 10.395], [6.552, 10.774, 3.275], [1.588, 4.689, 1.267], [7.597, 2.328, 8.932], [6.497, 5.223, 3.521], [9.325, 10.445, 1.656], [10.555, 8.769, 7.213], [4.552, 0.341, 5.455], [4.978, 8.148, 4.674], [1.067, 8.489, 2.128], [0.199, 3.455, 5.235], [0.065, 4.157, 8.401], [5.42, 7.733, 9.636], [3.902, 6.687, 1.785], [4.723, 0.079, 8.914], [4.024, 9.766, 1.618], [7.113, 9.791, 6.676], [2.211, 6.764, 9.865], [10.051, 7.861, 10.484], [0.85, 0.584, 3.166], [9.201, 8.424, 4.345], [7.171, 7.777, 1.626], [8.479, 5.661, 6.896], [1.953, 1.23, 6.818]], "La": [[3.367, 3.11, 3.685], [6.782, 2.716, 5.54], [3.611, 4.931, 7.124]], "N": [[10.577, 9.879, 3.294], [2.664, 5.288, 2.859], [8.264, 0.619, 7.873], [3.794, 7.029, 8.594], [7.912, 9.263, 2.849], [10.858, 9.423, 0.518], [0.001, 7.252, 3.552], [1.299, 1.744, 4.752], [10.628, 4.26, 3.344], [3.662, 6.97, 5.716], [6.292, 9.391, 8.733], [0.35, 2.482, 7.257], [4.725, 9.924, 3.687], [0.42, 6.491, 0.735], [5.312, 8.2, 0.753], [6.533, 6.045, 9.793], [2.626, 8.363, 0.428], [3.168, 5.454, 0.201], [2.907, 7.967, 3.115], [6.944, 3.41, 10.616], [10.386, 1.396, 1.966], [9.238, 9.819, 5.924], [9.235, 2.242, 4.959]], "O": [[8.227, 9.052, 0.28], [3.051, 1.33, 8.561], [4.509, 2.726, 0.824], [4.978, 9.359, 6.394], [5.127, 4.385, 4.702], [1.078, 0.93, 10.387], [5.661, 0.08, 1.442], [10.107, 4.711, 6.586], [1.953, 2.688, 1.512], [9.468, 5.767, 8.913], [7.318, 3.792, 7.645], [3.582, 0.171, 10.823], [9.201, 8.829, 8.791], [7.868, 1.095, 2.27], [1.57, 5.446, 8.374], [6.807, 0.222, 5.25], [5.277, 1.617, 3.844], [2.152, 10.476, 2.094], [2.784, 10.442, 6.032], [9.374, 3.196, 9.427], [5.544, 0.857, 7.273], [8.948, 0.8, 10.701], [6.345, 0.934, 9.979], [3.999, 3.608, 9.252], [8.66, 6.606, 0.65], [5.681, 7.095, 3.138], [9.478, 3.993, 0.996], [1.912, 4.654, 5.458], [9.393, 7.282, 6.24], [1.025, 3.55, 10.21], [0.463, 10.649, 7.339], [7.014, 8.241, 5.344], [3.647, 2.136, 5.96], [7.587, 5.045, 5.276], [8.176, 6.544, 3.124], [3.216, 9.629, 8.763], [1.218, 7.95, 6.265], [0.805, 8.259, 9.129], [5.532, 5.244, 1.627], [7.23, 3.479, 2.81]], "Zr": [[3.025, 8.48, 7.023], [2.838, 2.248, 10.472], [6.34, 2.0, 1.063], [1.95, 6.563, 4.442], [10.527, 2.152, 0.063], [9.775, 0.849, 6.497], [5.143, 4.598, 10.581]]}}, "structure_relaxed_by_dft": {"cubic_cell_side_angstrom": 10.928, "positions_angstrom": {"Hf": [[9.97, 5.898, 2.338], [1.783, 9.888, 10.306], [9.146, 2.803, 2.928], [7.949, 10.255, 9.582], [8.316, 4.95, 10.4], [6.592, 10.766, 3.283], [1.577, 4.662, 1.282], [7.607, 2.299, 8.958], [6.5, 5.251, 3.543], [9.341, 10.443, 1.644], [10.553, 8.771, 7.213], [4.551, 0.367, 5.441], [4.916, 8.169, 4.627], [1.073, 8.535, 2.159], [0.19, 3.47, 5.223], [0.07, 4.158, 8.409], [5.441, 7.724, 9.621], [3.879, 6.699, 1.792], [4.734, 0.071, 8.924], [4.054, 9.791, 1.606], [7.102, 9.799, 6.657], [2.21, 6.738, 9.863], [10.041, 7.833, 10.465], [0.886, 0.659, 3.1], [9.193, 8.435, 4.336], [7.169, 7.765, 1.612], [8.497, 5.657, 6.925], [1.954, 1.224, 6.82]], "La": [[3.38, 3.147, 3.723], [6.788, 2.752, 5.553], [3.621, 4.882, 7.109]], "N": [[10.608, 9.922, 3.262], [2.639, 5.32, 2.869], [8.25, 0.61, 7.851], [3.803, 7.008, 8.602], [7.938, 9.263, 2.812], [10.844, 9.396, 0.516], [10.922, 7.277, 3.541], [1.321, 1.747, 4.748], [10.66, 4.251, 3.323], [3.66, 6.96, 5.738], [6.285, 9.385, 8.699], [0.363, 2.492, 7.264], [4.728, 9.973, 3.665], [0.405, 6.439, 0.702], [5.306, 8.195, 0.735], [6.54, 6.033, 9.783], [2.625, 8.341, 0.463], [3.158, 5.434, 0.209], [2.956, 7.997, 3.181], [6.938, 3.396, 10.631], [10.35, 1.41, 1.944], [9.242, 9.832, 5.905], [9.236, 2.273, 4.952]], "O": [[8.221, 9.033, 0.261], [3.036, 1.296, 8.575], [4.483, 2.735, 0.819], [4.979, 9.359, 6.353], [5.137, 4.423, 4.761], [1.069, 0.906, 10.409], [5.694, 0.07, 1.443], [10.137, 4.723, 6.592], [1.936, 2.648, 1.582], [9.491, 5.78, 8.927], [7.366, 3.792, 7.67], [3.587, 0.168, 10.834], [9.192, 8.828, 8.775], [7.862, 1.113, 2.289], [1.595, 5.415, 8.379], [6.794, 0.256, 5.248], [5.267, 1.645, 3.839], [2.153, 10.461, 2.053], [2.796, 10.442, 6.046], [9.378, 3.208, 9.435], [5.535, 0.844, 7.275], [8.935, 0.801, 10.659], [6.343, 0.91, 9.984], [3.99, 3.585, 9.25], [8.657, 6.598, 0.66], [5.675, 7.107, 3.12], [9.449, 3.981, 1.012], [1.917, 4.65, 5.44], [9.367, 7.302, 6.25], [1.039, 3.534, 10.238], [0.458, 10.649, 7.343], [7.01, 8.297, 5.268], [3.656, 2.163, 5.995], [7.614, 5.063, 5.285], [8.169, 6.539, 3.121], [3.236, 9.598, 8.798], [1.223, 7.957, 6.287], [0.797, 8.231, 9.142], [5.528, 5.255, 1.629], [7.206, 3.495, 2.848]], "Zr": [[3.047, 8.475, 7.039], [2.829, 2.221, 10.468], [6.308, 2.003, 1.094], [1.953, 6.58, 4.473], [10.513, 2.139, 0.044], [9.771, 0.849, 6.486], [5.128, 4.588, 10.583]]}}, "run_times": ["melt and quench on the learned potential PET-MAD-S 1.6 (with VASP's single points, to correct its pressure), 6 runs (98 to 101 atoms): 7,069 to 14,544 s each on 4 vCPUs (AMD EPYC).", "r²SCAN+rVV10 relaxation in VASP, 6 runs (98 to 101 atoms): 674 to 3,944 s each on 16 vCPUs (AMD EPYC).", "r²SCAN response to a field in VASP, 4 runs (98 to 101 atoms): 1,855 to 3,583 s each on 16 vCPUs (AMD EPYC, Intel Xeon).", "r²SCAN+rVV10 force constants in VASP, 4 runs (98 to 101 atoms): 828 to 904 s each on 16 vCPUs (AMD EPYC).", "r²SCAN+rVV10 elastic constants in VASP, 6 runs (98 to 101 atoms): 1,246 to 3,095 s each on 16 vCPUs (AMD EPYC, Intel Xeon).", "HSE06 levels in VASP, 4 runs (98 to 101 atoms): 261 to 529 s each on 16 vCPUs (AMD EPYC, Intel Xeon).", "r²SCAN optical spectrum in VASP, 4 runs (98 to 101 atoms): 681 to 1,295 s each on 16 vCPUs (AMD EPYC, Intel Xeon)."]}